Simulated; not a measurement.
{"material": "amorphous Si₆₉Mg₁₉B₁₂ oxide", "family": "silicate glasses and oxynitrides", "design": {"base": "Si", "second": "Mg", "second_percent": 19, "third": "B", "third_percent": 12, "fourth": null, "fourth_percent": 0, "nitrogen": 0}, "nominal_atomic_percent": {"B": 4.36, "Mg": 6.91, "O": 63.64, "Si": 25.09}, "method": "One cell of this glass, which learned potentials quenched from the melt and DFT then relaxed. One cell's values scatter about the glass's. Springs kept the hot anions from pairing. So fast a quench leaves more disorder than a real glass has, and the composition may really crystallise or unmix. VASP then calculated the cells in r²SCAN+rVV10 at one k-point, without spin. A cell counts as relaxed if no force is over 0.15 eV/Å. A learned potential proposes how the ions follow a strain or a field, and directions in which it slides are pinned. That can leave one cell's modulus a fifth too high. The moduli are Voigt's averages, an upper bound. Neighbours are counted within 1.32 times the cation's usual distance to its three nearest anions, and their means are over the cations. The mean bond length averages each kind of bond's median. The formation energy is from the elements' crystals and molecules, whose runs had their own cutoff and k-meshes, with no correction. The electrons' responses are plain r²SCAN's. The spectrum is of independent electrons on a finer mesh, with the empty bands raised by HSE06's shift. Tauc's line is fitted where α is 30,000 to 200,000 per cm, and no gap is given where it ends well below the cells' lowest transitions. The index is at 633 nm, from ε∞ in a finite field, with that spectrum's dispersion.", "check_against_measurements": {"summary": "Against measurements on dense films and bulk glasses of oxides and oxynitrides, this method's mean error, and its root-mean-square error in a change, were: density 1% low and 5% (45 cases); Young's modulus 18% low and 21% (29 cases); index 1% high and 3% (34 cases); dielectric constant κ 3% low and 37% (76 cases); Tauc gap 13% low and 23% (31 cases, and 1 with no value). Over amorphous materials of all sorts, they were 1% high and 2% for 50 bond lengths, and 1% high and 13% for 53 coordination numbers. No formation energy or thermal conductivity was compared.", "properties": {"density": {"bar": "met", "least_change_taken_as_resolved": "12%"}, "Young's modulus": {"bar": "missed, with an error in a change of 21% (23% among films), against a bar of 11% and 64% for predicting no change", "least_change_taken_as_resolved": "26%"}, "refractive index": {"bar": "missed, with an error in a change of 4.1% among films, against a bar of 3.5% and 19% for predicting no change", "least_change_taken_as_resolved": "7%"}, "dielectric constant κ": {"bar": "missed, with an error in a change of 37% (45% among films), against a bar of 15% and 90% for predicting no change", "least_change_taken_as_resolved": "57%"}, "Tauc gap": {"bar": "missed, with an error in a change of 23%, against a bar of 9% and 39% for predicting no change", "least_change_taken_as_resolved": "26%"}, "mean bond length": {"bar": "missed, with an error in a change of 2.7% among films, against a bar of 2% and 22% for predicting no change", "least_change_taken_as_resolved": "4%"}, "mean coordination number": {"bar": "missed, with an error in a change of 13% (15% among films), against a bar of 10% and 69% for predicting no change", "least_change_taken_as_resolved": "17%"}}}, "atoms_in_the_cell": {"B": 4, "Mg": 7, "O": 63, "Si": 25}, "density_g_per_cm3": 2.301, "youngs_modulus_gpa": 63.322, "mean_coordination": 4.0, "mean_bond_length_angstrom": 1.689, "formation_energy_ev_per_atom": -2.91, "bulk_modulus_gpa": 39.448, "shear_modulus_gpa": 25.689, "failures": [], "structure_from_the_learned_potential": {"cubic_cell_side_angstrom": 11.166, "positions_angstrom": {"B": [[9.42, 3.738, 2.74], [6.901, 10.643, 5.011], [5.927, 2.952, 6.475], [2.054, 2.245, 5.8]], "Mg": [[7.492, 10.011, 9.48], [0.562, 1.484, 3.002], [6.128, 1.178, 8.502], [2.795, 6.822, 8.267], [9.263, 9.166, 0.148], [9.84, 8.045, 8.885], [1.073, 10.44, 1.203]], "O": [[7.455, 9.978, 0.254], [3.292, 2.807, 0.653], [1.558, 8.345, 1.236], [1.801, 7.088, 9.871], [8.678, 3.779, 3.847], [0.71, 9.245, 7.933], [2.464, 7.916, 3.71], [5.487, 10.775, 1.945], [8.015, 8.031, 9.754], [1.917, 10.096, 5.736], [8.022, 3.673, 11.152], [8.618, 4.688, 6.336], [4.684, 7.357, 4.926], [10.618, 7.888, 10.74], [7.203, 1.377, 0.851], [1.628, 1.307, 4.843], [6.63, 6.065, 8.483], [11.11, 8.37, 5.575], [7.972, 10.842, 2.632], [1.202, 1.257, 1.077], [9.417, 2.6, 1.935], [10.768, 1.245, 8.552], [0.843, 3.805, 0.638], [9.579, 10.18, 9.564], [6.193, 0.447, 4.374], [2.523, 7.433, 6.481], [4.698, 1.892, 2.723], [6.911, 2.818, 5.495], [3.83, 4.217, 2.894], [9.564, 1.449, 10.806], [1.311, 10.72, 3.115], [5.329, 1.901, 7.017], [7.074, 6.897, 5.889], [2.097, 0.241, 8.528], [1.567, 5.906, 2.014], [3.753, 10.941, 4.034], [9.317, 7.059, 7.401], [3.309, 9.094, 8.672], [5.709, 4.246, 6.887], [9.314, 9.125, 3.87], [10.294, 4.749, 2.429], [1.316, 3.599, 3.247], [10.053, 0.51, 3.854], [5.367, 8.447, 7.223], [5.431, 8.037, 9.801], [9.45, 2.168, 5.779], [1.397, 9.684, 10.421], [6.696, 5.964, 11.028], [5.917, 3.81, 9.553], [2.909, 3.181, 5.319], [11.085, 7.498, 3.08], [5.662, 10.482, 8.889], [10.278, 10.162, 1.553], [2.577, 5.605, 4.664], [8.094, 11.0, 5.615], [9.34, 6.602, 4.788], [7.994, 0.795, 8.803], [5.651, 3.84, 1.065], [4.024, 5.46, 8.566], [10.606, 10.888, 6.278], [6.452, 9.361, 5.073], [1.573, 2.281, 7.066], [1.63, 2.421, 9.778]], "Si": [[0.492, 9.636, 6.351], [9.481, 10.408, 2.917], [1.433, 7.422, 2.587], [6.542, 4.34, 10.975], [8.544, 2.266, 0.58], [1.182, 1.585, 8.479], [4.389, 3.17, 1.79], [9.495, 0.64, 9.378], [1.907, 9.865, 8.878], [6.738, 7.031, 9.775], [8.393, 3.4, 5.402], [2.202, 10.951, 4.405], [8.571, 6.331, 6.225], [10.191, 7.862, 4.358], [5.019, 0.422, 3.282], [9.507, 0.584, 5.448], [3.074, 7.118, 5.051], [5.463, 4.903, 8.331], [1.043, 8.041, 10.832], [6.989, 10.999, 1.365], [2.717, 4.163, 4.046], [4.943, 9.069, 8.639], [1.75, 2.515, 0.222], [0.68, 4.573, 2.026], [5.915, 7.989, 5.768]]}}, "structure_relaxed_by_dft": {"cubic_cell_side_angstrom": 11.155, "positions_angstrom": {"B": [[9.417, 3.736, 2.739], [6.895, 10.628, 5.013], [5.914, 2.939, 6.46], [2.058, 2.24, 5.787]], "Mg": [[7.488, 10.007, 9.467], [0.569, 1.476, 2.987], [6.121, 1.167, 8.491], [2.751, 6.756, 8.265], [9.243, 9.142, 0.151], [9.84, 8.056, 8.872], [1.048, 10.438, 1.184]], "O": [[7.451, 9.97, 0.254], [3.302, 2.796, 0.65], [1.555, 8.353, 1.239], [1.809, 7.082, 9.878], [8.678, 3.771, 3.848], [0.7, 9.225, 7.927], [2.458, 7.916, 3.723], [5.487, 10.768, 1.946], [8.006, 8.027, 9.739], [1.92, 10.083, 5.732], [8.037, 3.675, 11.145], [8.611, 4.679, 6.34], [4.669, 7.341, 4.946], [10.604, 7.877, 10.734], [7.195, 1.384, 0.839], [1.627, 1.304, 4.827], [6.62, 6.059, 8.47], [11.089, 8.369, 5.557], [7.962, 10.86, 2.636], [1.2, 1.262, 1.066], [9.418, 2.591, 1.938], [10.758, 1.251, 8.541], [0.858, 3.818, 0.628], [9.571, 10.166, 9.549], [6.182, 0.445, 4.386], [2.489, 7.416, 6.494], [4.703, 1.9, 2.729], [6.9, 2.821, 5.478], [3.827, 4.225, 2.883], [9.565, 1.436, 10.8], [1.298, 10.699, 3.103], [5.319, 1.88, 6.999], [7.066, 6.886, 5.89], [2.084, 0.24, 8.515], [1.573, 5.912, 2.016], [3.744, 10.936, 4.023], [9.322, 7.058, 7.391], [3.303, 9.091, 8.667], [5.69, 4.232, 6.882], [9.284, 9.113, 3.852], [10.285, 4.752, 2.416], [1.315, 3.598, 3.239], [10.051, 0.504, 3.856], [5.377, 8.456, 7.225], [5.419, 8.021, 9.795], [9.44, 2.164, 5.788], [1.378, 9.679, 10.41], [6.696, 5.959, 11.015], [5.933, 3.798, 9.542], [2.922, 3.169, 5.3], [11.072, 7.497, 3.072], [5.651, 10.477, 8.905], [10.255, 10.158, 1.542], [2.557, 5.6, 4.662], [8.092, 10.98, 5.617], [9.326, 6.589, 4.781], [7.988, 0.804, 8.788], [5.662, 3.836, 1.066], [4.016, 5.438, 8.575], [10.604, 10.88, 6.282], [6.448, 9.343, 5.061], [1.57, 2.281, 7.049], [1.646, 2.436, 9.754]], "Si": [[0.492, 9.622, 6.345], [9.465, 10.404, 2.912], [1.434, 7.429, 2.586], [6.554, 4.333, 10.966], [8.549, 2.262, 0.581], [1.182, 1.591, 8.463], [4.395, 3.173, 1.787], [9.489, 0.64, 9.365], [1.898, 9.853, 8.87], [6.731, 7.025, 9.763], [8.386, 3.393, 5.399], [2.193, 10.934, 4.392], [8.564, 6.321, 6.224], [10.167, 7.855, 4.345], [5.017, 0.427, 3.284], [9.503, 0.582, 5.45], [3.057, 7.11, 5.063], [5.457, 4.889, 8.329], [1.04, 8.036, 10.83], [6.985, 10.997, 1.362], [2.716, 4.161, 4.038], [4.932, 9.064, 8.64], [1.755, 2.521, 0.212], [0.684, 4.579, 2.021], [5.909, 7.982, 5.769]]}}, "run_times": ["melt and quench on the learned potential PET-MAD-S 1.6 (with VASP's single points, to correct its pressure), 6 runs (99 to 102 atoms): 6,117 to 7,112 s each on 4 vCPUs (AMD EPYC).", "r²SCAN+rVV10 relaxation in VASP, 6 runs (99 to 102 atoms): 208 to 603 s each on 16 vCPUs (AMD EPYC, Intel Xeon).", "r²SCAN response to a field in VASP, 4 runs (99 to 102 atoms): 679 to 1,525 s each on 16 vCPUs (AMD EPYC, Intel Xeon).", "r²SCAN response to a field in VASP (again, by damped steps, as the Born charges had missed their sum rule), 3 runs (99 to 102 atoms): 935 to 2,017 s each on 16 vCPUs (AMD EPYC, Intel Xeon).", "r²SCAN+rVV10 force constants in VASP, 4 runs (99 to 102 atoms): 490 to 934 s each on 16 vCPUs (AMD EPYC).", "r²SCAN+rVV10 elastic constants in VASP, 6 runs (99 to 102 atoms): 599 to 950 s each on 16 vCPUs (AMD EPYC, Intel Xeon).", "HSE06 levels in VASP, 4 runs (99 to 102 atoms): 120 to 160 s each on 16 vCPUs (AMD EPYC, Intel Xeon).", "r²SCAN optical spectrum in VASP, 4 runs (99 to 102 atoms): 369 to 833 s each on 16 vCPUs (AMD EPYC, Intel Xeon)."]}